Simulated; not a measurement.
{"formula": "Y2Mn2O7", "space_group": "Fd-3m", "property": "barrier to an ion's migration", "of": {"ion": "Y", "charge": 3, "mechanism": "interstitial", "path": "the easiest"}, "method": {"name": "r²SCAN+U (U = 1.7 eV on Mn) in a supercell, on paths from nudged elastic bands in the learned potential PET-OMat", "program": "The DFT code, with UPET 0.3.1 and ASE 3.30 for the paths", "known_error": "For insulators' own interstitials we have compared only four barriers with measurements, and plain r²SCAN was 0.2 to 0.4 eV too low for F in three fluorites, and 0.06 for Ag in AgBr; the highest of those barriers is about 1.0 eV; none of those tests was on a magnet."}, "notes": ["The barrier is the least energy, above the lowest form of one isolated interstitial, at which the hops that were found join into an endless path. The energy to make the interstitial, its binding to other defects, and zero-point motion are left out.", "The potential's own figures, the hops' lengths and the size corrections come from structures that the learned potential PET-OMat relaxed and DFT didn't. The potential was trained on PBE, and has no notion of charge.", "Each energy has its own size correction, for the strain between the defect and its periodic copies, which the potential finds in a cell of 176 atoms. By a sum over point charges, the charge's interaction with its copies makes the barrier too high by about 0.8 eV divided by the static permittivity, which wasn't calculated.", "The search follows a limited number of forms and hops, and can miss a lower path.", "Fixed settings of the search for hops, unless a run says otherwise: BFGS relaxes the defect's forms to 0.015 eV/Å or for 150 steps, whichever comes first. Each hop is first relaxed halfway along, in up to 5 of the roomiest ways past the atoms in between. Only hops that may bear on a barrier, and a few more, get a band, by one of those ways. Another way gets one only if its middle lies below that band's top, so a lower way can be missed. A band starts with 5 to 9 images between its ends, and has springs of 1 eV/Å² and the improved tangent. FIRE moves it to 0.3 eV/Å or for 25 steps, and then, with its top image climbing and looser limits for the others, to 0.04 eV/Å or for 80 steps. A band that passes a resting place is split there. A top image that hasn't settled is then moved on its own, by BFGS. A hop is given up if its ends relax to other places, if over 0.12 eV/Å is left on its top image, or if an atom jumps over 2.2 Å between images. In a larger cell BFGS relaxes each form and saddle to 0.01 eV/Å or for 110 steps, with a saddle kept from moving along its unstable mode, or along its band if none is found. It counts as lost there if its fastest atom's distance to one of its 4 nearest neighbours changes by over 0.3 Å. Any band still running 120 minutes into the search is stopped, and so is any relaxation at 180 minutes.", "Fixed settings of the denser bands in PET-OMat: up to 12 hops that still have no saddle, and may decide the easiest path or the barrier that was asked for, get such bands from two starts, and keep the lower. Those have 7 to 35 images between their ends, whatever number the run has set, and springs of 5 eV/Å². FIRE moves them whole for up to 250 steps, and only then do their top images climb, by BFGS. They are given up 220 minutes into the search, and in this potential the search's other two limits on time are 180 minutes longer than usual.", "Fixed settings of DFT's correction of a hop: it takes up to 10 quasi-Newton steps, which start from the potential's force constants and move no atom over 0.2 Å. They end once the next is predicted to change the energy by under 0.02 eV, or 0.06 after the last that is allowed, and that change is added. A saddle whose first forces reach 0.15 eV/Å (rms) is also tested by a step off it, if any step is left.", "The remaining notes are on the crystal's structure and ground state.", "In our tests on oxides, the gap in r²SCAN with a U missed measured ones by 0.5 eV on average, and was about as often too wide as too narrow.", "r²SCAN+U can choose the wrong magnetic order, or give one to a crystal that really has none."], "caution": "Some of these results are doubtful; see the notes after them.", "structure": {"origin_choice": 2, "cell": {"a": 9.915}, "sites": [["Y", "16c", 0, 0, 0], ["Mn", "16d", 0.5, 0.5, 0.5], ["O", "8a", 0.125, 0.125, 0.125], ["O", "48f", 0.4218, 0.125, 0.125]], "relaxed_in": "r²SCAN+U (U = 1.7 eV on Mn)", "starting_structure": "a measured one from the Crystallography Open Database"}, "values": {"barrier_eV": 4.72, "path_crosses_the_crystal": "in all three directions", "hops_calculated_in_DFT": [{"between": "two like interstitial sites", "length_Å": 1.7, "direction": "along ⟨111⟩", "saddle_above_the_lowest_form_eV": 4.72}], "neighbours_of_the_moving_ion": {"at_the_limiting_saddle": "4 O at 2.02 to 2.27 Å, 2 more O at 2.54 Å and 1 Mn at 2.65 Å", "nearest_other_atom_there": "Y at 2.49 Å", "nearest_O_there_had_they_not_moved": "1.52 to 2.49 Å"}, "size_correction_in_the_barrier_eV": 0.01, "by_the_learned_potential_alone": {"barrier_eV": 4.04, "energies_along_the_limiting_hop_without_size_correction_eV": [0.0, 0.92, 2.92, 2.26, 1.37, 2.6, 4.03, 2.39, 1.37, 2.23, 2.91, 0.93, 0.01], "limiting_hop_bows_by_Å": 2.2}}, "ground_state": {"method": "r²SCAN+U", "program": "dft", "energy_above_hull_meV_per_atom": 0, "magnetic_order": "ferromagnetic"}, "notes_on_the_results": {"notes": ["The supercell has 88 atoms and repeats every 9.9 Å, with the crystal's lattice held. The interstitial is made by adding Y³⁺, against a uniform background charge, so no polaron goes with it. A real interstitial may take a lower charge than that.", "As the potential relaxes it, without DFT, the interstitial is at (0.05, 0.05, 0.55), with 3 O at 2.10 Å, 6 more O at 2.47 to 2.72 Å and 4 Mn at 2.77 to 2.96 Å (1 atom of Mn has moved 1.9 Å).", "The path also needs 1 other kind of hop, with a lower saddle, which this calculation left to the potential. As the potential relaxes it, the path of the 4.72 eV hop bows 2.2 Å, so there may be other ways between its ends, which weren't followed.", "In the potential, and before any correction for the cell's size, the limiting hop has a resting place on the way, 2.66 eV below the saddle.", "The supercell's net moment is 48.0 μB with the interstitial at rest, and 48.0 at the saddle. Each was started from one pattern of spins, and other states of the spins or orbitals, which weren't searched, could shift the barrier.", "On the potential's interstitial and saddle, r²SCAN+U found forces of 0.47 eV/Å (rms). Relaxing them in r²SCAN+U moved atoms by up to 0.18 Å. That took 2 steps for the interstitial and 1 step for the saddle.", "Of 2 candidate hops, the potential has a finished band for each. With no correction for the cell's size, it has the limiting hop's top at 4.03 eV. The lowest hop that this calculation left to the potential is one of 2.11 Å along ⟨110⟩, with its top at 2.92 eV.", "The potential's own barrier is rough, as any over 3 eV is, since a potential learns few cells that are so squeezed. To the potential this lattice is squeezed, with a mean pressure of 6.1 GPa, which can shift its own values. PET-OMat learned the oxides and fluorides of Mn with a Hubbard U. PET-OMat takes no spins as input, and learned mostly from parallel ones.", "In the supercell the potential has 4.03 eV for the saddle that limits its own easiest path, and on the same structures, with no atom moved, a second potential, MACE-MPA-0, has 3.58 eV."]}, "run_times": {"this_property": ["The learned potential PET-OMat, relaxations and nudged elastic bands for an interstitial's hops, then single points of the smaller cell in MACE-MPA-0 (89 atoms, at least 2 paths, minima and saddles relaxed again with 177 atoms): 29 min on 16 vCPUs (AMD EPYC).", "The learned potential PET-OMat, finite-difference Hessian to precondition DFT's steps, 2 runs (89 atoms): 1.8 to 1.9 min each on 4 vCPUs (AMD EPYC).", "r²SCAN+U single point, 6 runs (89 atoms, 1 k-point, spin-polarised, charged cell): 36 to 89 s each on 4 vCPUs, summing to 7.0 min.", "Together these used 8.4 vCPU-hours."]}}